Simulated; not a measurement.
{"formula": "LaPd10Pt2", "space_group": "Fmmm", "property": "electric field gradients and quadrupole couplings", "method": {"name": "r²SCAN", "program": "our DFT code", "known_error": "These runs use's own PAW data, which differ from the ground state's."}, "notes": ["The gradients are for atoms at rest. Vzz is the tensor's principal value of largest size. A coupling is the size of eQVzz/h, for the isotope's tabulated quadrupole moment Q (Stone, IAEA, INDC(NDS)-0833, 2021). A site's number counts its element's sites in the structure's order.", "Spin–orbit coupling is left out, which can move the gradients at and beside Pt. In our tests it moved some heavy elements' by next to nothing, and Bi's in Bi₂Se₃ by over half.", "We haven't compared a gradient at Pt with measurement, so the known error doesn't cover it."], "caution": "Some of these results are doubtful; see the notes after them.", "values": {"sites": {"La": {"Vzz_1e21_V_per_m2": 1.16, "asymmetry": 0.71, "isotope": "139La", "quadrupole_coupling_size_MHz": 5.77, "highest_NQR_line_MHz": 1.17}, "Pd1": {"Vzz_1e21_V_per_m2": 2.81, "asymmetry": 0.84, "isotope": "105Pd", "quadrupole_coupling_size_MHz": 44.8, "highest_NQR_line_MHz": 12.2}, "Pd2": {"Vzz_1e21_V_per_m2": 1.9, "asymmetry": 0.55, "isotope": "105Pd", "quadrupole_coupling_size_MHz": 30.3, "highest_NQR_line_MHz": 8.64}, "Pd3": {"Vzz_1e21_V_per_m2": 0.66, "asymmetry": 0.68, "isotope": "105Pd", "quadrupole_coupling_size_MHz": 10.5, "highest_NQR_line_MHz": 2.92}, "Pt": {"Vzz_1e21_V_per_m2": 5.19, "asymmetry": 0.35, "Vzz_axis": "at 70° to its shortest bond (to Pt)"}}}, "structure": {"cell": {"a": 5.268, "b": 12.817, "c": 12.846}, "sites": [["La", "4a", 0, 0, 0], ["Pd", "8e", 0.25, 0.25, 0], ["Pd", "16m", 0, 0.1106, 0.3897], ["Pd", "16m", 0, 0.175, 0.1748], ["Pt", "8d", 0.25, 0, 0.25]], "relaxed_in": "r²SCAN", "starting_structure": "a calculated one from the Alexandria database"}, "ground_state": {"method": "r²SCAN", "program": "our DFT code", "energy_above_hull_meV_per_atom": 38, "magnetic_order": "none"}, "notes_on_the_results": {"notes": ["By Löwdin's projections in our DFT code, Pt's d orbitals hold 8.93 electrons, and dxy + dx²−y² − (dxz + dyz)/2 − dz² is −0.12, with z along the axis of Vzz. These counts move charge from anions to cations, so they compare only between sites with like neighbours, and to about 0.03 electron. A positive imbalance makes Vzz more positive, but uneven p orbitals, which aren't counted, often outweigh it.", "The gradient at Pd1, Pd2, Pd3 and Pt is what is left of large parts that cancel. In our repeats of gradients over 0.3 × 10²¹ V/m² that passed our other checks, our DFT code's and VASP's sizes differed by over a quarter at 3 of 36 sites of Pd.", "At La, Pd1, Pd2 and Pd3, a coarser mesh of k-points may change the gradient by up to a quarter, or by 0.04 × 10²¹ V/m² where it is small.", "Where the asymmetry is near 1, Vzz's sign and axis say little."]}, "run_times": {"this_property": ["Our DFT code, r²SCAN single point with electric field gradients (13 atoms, 864 k-points): 1.9 min on 4 vCPUs (Intel Xeon).", "Our DFT code, r²SCAN single point with electric field gradients on a coarser k-mesh as a check (13 atoms, 384 k-points): 35 s on 4 vCPUs (Intel Xeon).", "Our DFT code, r²SCAN single point (13 atoms, 384 k-points): 23 s on 16 vCPUs (Intel Xeon).", "Together these used 16 vCPU-minutes."]}}